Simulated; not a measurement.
{"property": "capture of carriers at a defect's level", "host": "α-Al₂O₃", "formula": "Al2O3", "space_group": "R-3c", "defect": "Zn on a site of Al next to an interstitial H", "symbol": "Zn_Al–H_i", "level": "(0/-1)", "method": "Every value is calculated by DFT, and not measured, in our plane-wave PAW DFT code. Each is under its method's name: the screened hybrid HSE06; DD-r²SCAN, which is r²SCAN with a share of 1/ε∞ = 0.322 of unscreened exact exchange; the middle-range hybrid HISS; or plain r²SCAN, whose gap is too narrow. The cell has 190 sites, on r²SCAN's lattice, with one mean-value k-point and smooth cutoffs centred on 510 eV (HSE06 and HISS) and 540 eV (DD-r²SCAN and r²SCAN). Each charge's start came from a search of many sites, shapes and spins in r²SCAN and HSE06, on an earlier build. HSE06 relaxed those starts. To find two states that a downhill path joins, one charge's structure is then given the other charge and relaxed. Each method relaxed both states at those spins, and followed each along the line through the minima, with closed shells kept unpolarised. Lower electronic states were searched for at both minima's structures, and not at the other points. The points take a looser SCF tolerance than the default, which moved a test's energy by under 0.2 meV. Where the carrier leaves its orbital on the defect, the difference of the two curves is extended as a straight line. Levels have Kumagai and Oba's correction (Phys. Rev. B 89, 195205), and count from that method's own band edges. The ions beyond the cell are added, as a second vibration that a point charge displaces, to the relaxation energies, Huang–Rhys factors, light, barriers and cross-sections. Cross-sections follow Alkauskas, Yan and Van de Walle (Phys. Rev. B 90, 075202), on each method's anharmonic curves. All take HSE06's electron–phonon coupling with the bands within 26 meV of the edge, uncorrected for the cell's charge, and a point charge's Sommerfeld factor at HSE06's harmonic mean mass. That analysis is by our own code. There is no spin–orbit coupling, dispersion term, vibrational entropy or narrowing of the gap by vibrations.", "lab_check": {"result": "This kind missed most of the marks that were set before it was compared with measurements. Only its levels passed. The figures are HSE06's, mostly for Si, Ge and GaN, and no gate oxide or silicon nitride was checked.", "levels": "Passed in HSE06 and DD-r²SCAN, and missed in the other two. 55 of 57 were found, and missed by 0.13 eV on average (10% of the gap), and by up to 0.67. DD-r²SCAN's missed by 0.13, HISS's by 0.18 and r²SCAN's by 0.28. Differences within a host missed by 0.14 eV, which is 90% of their mean size, though those over 0.2 eV had the right sign in 93% of pairs. The only three in oxides (Ga₂O₃ and ZnO) were all about 0.4 eV too shallow (34 to 71% of their depth). HSE06's gaps of GaN and AlN are 8% too narrow, and the other hybrids' 5 to 16% too wide. Oxides' gaps may be further off.", "relaxation_energies": "Missed. 20 were too large by 0.17 eV on average (53% of the measured mean), as an offset and not a factor, and the other hybrids' were larger still. In GaN about 0.07 eV of that comes from how the measured ones are defined. Changes within a host were good to 28%, and those over 0.1 eV had the right sign in 96% of pairs. Ten phonon energies were 37% too low, largely as they leave out the ions beyond the cell.", "light": "Missed. All 16 energies were too low, by 0.45 eV on average (17%; DD-r²SCAN's missed by 12% and HISS's by 11%) and by up to 1.3 in ZnO, though changes over 0.2 eV within a host all had the right sign. Ten widths in GaN were within 11% on average, but their order was unreliable.", "cross_sections": "Missed badly. 30 of 44 got a value. The 16 that release under three times their relaxation energy were off by a median factor of 10, and by up to 10⁵. The other 14 were off by a median factor of about 6,000, and by up to 10¹⁰ or more, nearly all too low, as were all 7 at attractive centres.", "barriers": "Missed. The cross-sections' own had a value for only 11, which missed by 0.02 eV on average, or as much as their size. Of the 16 classical barriers on the curves, 8 were under 0.1 eV, and the rest were 0.12 to 2.3 eV. So a high barrier or a small cross-section here doesn't show that the real capture is slow."}, "known_error": "A random sample, of 69 levels of 25 defects, was repeated in HSE06 in a cell about twice as large, at one k-point. In gaps over 2 eV the levels moved by 0.3% of the gap on average, the relaxation energies by 1.5% of their mean and the barriers by 5% of theirs. In narrower gaps those were 1.3%, 7% and 27%, the last mostly in a few cases. Cross-sections typically moved under twofold, but at worst by over 10⁵ (in Ge). By the later, fuller set of those repeats, about one in nine distances between the minima, and one in seven Huang–Rhys factors, moved by 10% or more. Searching 26 crossings in all coordinates changed their barriers by about 20% of their mean, and lowered 5 by over 0.1 eV. In a small cell, VASP's HSE06 repeated 172 sums of the two relaxation energies to 0.3% of their mean in the wider gaps, and to 0.5% in the narrower. In one more it ended in another electronic state, and was 55% higher. A barrier that rests on an extended curve is rough. Searching 61 defects again, with three times the random moves, found a lower state at 7 of their 183 stable charges (4%).", "definitions": "Q is the mass-weighted distance along the straight line from the higher charge's minimum (x = 0) to the lower's (x = 1). A charge's relaxation energy is its energy at the other's structure above its own minimum. Its phonon energy is from the cell's curvature along Q about that minimum, and its Huang–Rhys factor counts the phonons in its relaxation. A barrier on the curves is the least classical energy at which the two states meet, with the carrier at its band's edge. Tunnelling or a crossing off the line can make a real activation energy far lower, and a repulsive centre's field adds to it. Marcus's is (released − λ)²/4λ, for the mean relaxation energy λ, where the two are within twofold. A capture is inverted if it releases more than the final charge's relaxation energy. Light's energies are vertical ones, between the level and that band's edge. They're given where they lie in the gap and both charges keep the carrier on the defect, and don't show that it glows. A width is at half height, for a Gaussian. It takes one vibration along the line for all those in the cell, and so is narrower than they would give wherever soft and stiff ones both take part. A cross-section is for direct capture by many phonons alone, into one final structure, and is the coefficient over √(3kT/m), with the density-of-states mass. It leaves out capture through excited or hydrogen-like states, other vibrations, Auger capture and light, so a real one can be far larger. The carrier is taken to be in its band, though many oxides trap holes by themselves. A host's atom between the sites, with an empty site beside it, has sometimes just swung aside by about 1 Å, with its bonds whole. A small v is a vacancy.", "notes_with_values_in_HSE06_unless_they_name_another_method": ["Some of these results are doubtful; see the notes after them."], "band_gap_eV": {"HSE06": 8.11, "DD-r²SCAN": 10.15, "HISS": 9.45, "r²SCAN": 7.15}, "level_above_valence_band_eV": {"HSE06": 6.9, "DD-r²SCAN": 7.93, "HISS": 7.63, "r²SCAN": 5.95}, "distance_between_the_minima_u½Å": {"HSE06": 2.71, "DD-r²SCAN": 2.66, "HISS": 2.69, "r²SCAN": 2.71}, "longest_move_of_an_atom_Å": {"HSE06": 1.07, "DD-r²SCAN": 1.06, "HISS": 1.07, "r²SCAN": 1.07}, "part_of_each_relaxation_energy_from_ions_beyond_the_cell_eV": 0.39, "states": [{"charge": 0, "net_spin_μB": 0, "structure_in_HSE06": "One H lies between the sites, with 1 O at 0.98 Å. One Zn lies 0.35 Å from a 6-fold site of Al, with 6 O at 1.85 to 2.40 Å and 1 H at 2.01 Å. Those two atoms are 2.01 Å apart.", "relaxation_energy_eV": {"HSE06": 4.61, "DD-r²SCAN": 4.96, "HISS": 5.05, "r²SCAN": 4.3}, "phonon_energy_meV": {"HSE06": 115, "DD-r²SCAN": 124, "HISS": 121, "r²SCAN": 111}, "Huang_Rhys_factor": {"HSE06": 40.0, "DD-r²SCAN": 41.0, "HISS": 42.0, "r²SCAN": 39.0}}, {"charge": -1, "net_spin_μB": 1, "structure_in_HSE06": "One H lies between the sites, with 2 Al at 1.92 to 1.95 Å and 6 O at 1.99 to 2.11 Å. One Zn lies on a 6-fold site of Al, with 6 O at 1.94 to 2.21 Å. Those two atoms are 2.71 Å apart.", "relaxation_is_a_rough_one_from_an_extended_curve_in": "HSE06, DD-r²SCAN, HISS and r²SCAN", "relaxation_energy_eV": {"HSE06": 4.11, "DD-r²SCAN": 4.74, "HISS": 4.82, "r²SCAN": 3.96}, "phonon_energy_meV": {"HSE06": 59, "DD-r²SCAN": 61, "HISS": 61, "r²SCAN": 59}, "Huang_Rhys_factor": {"HSE06": 67.0, "DD-r²SCAN": 75.0, "HISS": 76.0, "r²SCAN": 64.0}}], "electron_capture": {"reaction": "Zn_Al–H_i(0) + e⁻ → Zn_Al–H_i(-1)", "centre": "neutral", "energy_released_eV": {"HSE06": 1.21, "DD-r²SCAN": 2.22, "HISS": 1.81, "r²SCAN": 1.2}, "barrier_rests_on_an_extended_curve_in": "HSE06, DD-r²SCAN, HISS and r²SCAN", "Marcus's_barrier_eV": {"HSE06": 0.57, "DD-r²SCAN": 0.36, "HISS": 0.49, "r²SCAN": 0.52}, "absorbed_light_that_frees_the_carrier_eV": {"HSE06": 5.82, "DD-r²SCAN": 7.18, "HISS": 6.86, "r²SCAN": 5.51}, "direct_multiphonon_cross_section_at_300_K_cm²": {"HSE06": "under 1e-24", "DD-r²SCAN": 5.9e-20, "HISS": 1.7e-22, "r²SCAN": 1.1e-24}, "in_HSE06": {"coupling_eV_per_u½Å": 0.07, "coupling_taken_at": "Zn_Al–H_i(-1)", "Sommerfeld_factor_at_300_K": 1.0}}, "hole_capture": {"reaction": "Zn_Al–H_i(-1) + h⁺ → Zn_Al–H_i(0)", "centre": "attractive", "energy_released_eV": {"HSE06": 6.9, "DD-r²SCAN": 7.93, "HISS": 7.63, "r²SCAN": 5.95}, "barrier_on_the_curves_eV": {"HSE06": "not found, as the level stops moving", "DD-r²SCAN": "not found, as the level stops moving", "HISS": "not found, as the level stops moving", "r²SCAN": "not found, as the level stops moving"}, "Marcus's_barrier_eV": {"HSE06": 0.37, "DD-r²SCAN": 0.49, "HISS": 0.37, "r²SCAN": 0.2}, "emitted_light_eV": {"HSE06": 2.29, "DD-r²SCAN": 2.97, "HISS": 2.58, "r²SCAN": 1.65}, "its_width_at_0_K_eV": {"HSE06": 0.66, "DD-r²SCAN": 0.68, "r²SCAN": 0.64}, "no_cross_section": "The curves give none."}, "agreement_between_methods": {"the_level_lies": {"in the gap's upper half": "HSE06, DD-r²SCAN, HISS and r²SCAN"}, "the_electron's_capture_is": {"not inverted": "HSE06, DD-r²SCAN, HISS and r²SCAN"}, "the_hole's_capture_is": {"inverted": "HSE06, DD-r²SCAN, HISS and r²SCAN"}, "range_of_λ_among_the_hybrids_as_percent_of_its_mean": 12}, "atoms_in_HSE06": {"orbital_that_takes_the_carrier": "By Löwdin's projections at x = 0.44 and one k-point, which can make like atoms differ, it has 46% on H1 (mostly s), 21% on O1 (mostly p) and 7% on O2 (mostly p), and 1% on the half of the atoms that is furthest from the defect.", "bonds_and_near_distances_that_change_most_Å_from_0_to_-1": ["O1–H1 0.985 → 1.997", "O1–Al3 2.116 → 1.901", "O1–Zn1 2.398 → 2.208", "O2–Al4 1.978 → 1.860", "Al1–O10 1.858 → 1.971", "O1–Al2 1.936 → 1.830"], "columns": "atom | place at x = 0, in Å from the defect's middle | move to x = 1, in Å | moments at x = 0 and 1, in μB | Bader charges likewise", "nearest_atoms": ["H1 | 0.82 -0.38 0.43 | 0.81 -0.64 -0.29 | 0.00 0.41 | 0.61 -0.08", "Zn1 | -0.82 0.38 -0.43 | 0.12 -0.07 0.15 | 0.00 0.01 | 1.36 1.38", "O1 | 0.93 0.23 1.20 | -0.11 0.15 0.12 | 0.00 0.08 | -1.52 -1.66", "O2 | 0.13 -1.25 -0.93 | -0.09 -0.07 -0.10 | 0.00 0.07 | -1.62 -1.63", "O3 | -2.58 0.42 -1.01 | 0.08 0.00 0.01 | 0.00 0.00 | -1.62 -1.64", "O4 | 0.33 1.79 -1.00 | -0.01 0.00 0.00 | 0.00 0.00 | -1.63 -1.64", "Al1 | 1.77 -1.15 2.17 | -0.09 0.09 -0.11 | 0.00 0.06 | 2.59 2.58", "O5 | -1.45 1.57 1.25 | -0.03 0.04 0.03 | 0.00 0.00 | -1.67 -1.68", "O6 | 2.43 0.41 -0.96 | 0.02 0.03 -0.03 | 0.00 0.06 | -1.72 -1.71", "O7 | -1.42 -1.01 1.28 | -0.01 -0.01 0.00 | 0.00 0.00 | -1.68 -1.68", "Al2 | 1.74 1.74 0.31 | -0.07 -0.06 0.06 | 0.00 0.01 | 2.59 2.59", "O8 | 0.98 -2.56 1.23 | -0.04 -0.04 0.00 | 0.00 0.06 | -1.72 -1.72", "Al3 | -0.75 0.28 2.48 | 0.05 0.03 -0.02 | 0.00 0.00 | 2.59 2.59", "O9 | 3.36 -0.98 1.23 | 0.03 0.01 0.01 | 0.00 0.06 | -1.72 -1.72", "Al4 | -0.68 -2.46 -2.27 | -0.01 -0.01 -0.03 | 0.00 0.01 | 2.59 2.59", "O10 | 2.42 -2.37 3.41 | -0.01 0.03 -0.03 | 0.00 0.00 | -1.73 -1.73"]}, "curves_in_HSE06": {"columns": "x | Q in u½Å | the cell's energy in eV above its own minimum, of Zn_Al–H_i(0) | of Zn_Al–H_i(-1). Brackets mark a point that the curve leaves out, as one charge's electrons are changing their state there or before it, and a dash one that wasn't obtained.", "points": ["-0.63 | -1.71 | 2.005 | (3.598)", "-0.35 | -0.95 | 1.255 | (2.868)", "-0.21 | -0.58 | 0.569 | (2.187)", "-0.11 | -0.29 | 0.154 | (1.772)", "0.00 | 0.00 | 0.000 | (1.609)", "0.11 | 0.30 | 0.154 | (1.725)", "0.22 | 0.60 | 0.563 | (1.891)", "0.33 | 0.90 | 1.128 | 1.602", "0.44 | 1.20 | 1.755 | 1.108", "0.56 | 1.51 | 2.379 | 0.680", "0.67 | 1.81 | 2.954 | 0.364", "0.78 | 2.11 | 3.456 | 0.155", "0.89 | 2.41 | 3.877 | 0.037", "1.00 | 2.71 | 4.217 | 0.000", "1.21 | 3.29 | 4.678 | 0.132", "1.46 | 3.95 | 4.989 | 0.610", "1.68 | 4.56 | 5.205 | 1.430", "1.90 | 5.16 | 5.482 | 2.620"]}, "host_crystal": {"primitive_cell_Å": ["-4.7596 0.0000 0.0000", "2.3798 -4.1219 0.0000", "-2.3798 1.3740 4.3321"], "supercell_matrix": [[-2, -3, -1], [0, 2, -1], [3, 0, -1]], "nearest_image_Å": 12.7, "means_over_directions_in_r²SCAN": {"optical_permittivity": 3.1, "static_permittivity": 10.1, "mean_longitudinal_optical_phonon_meV": 108}, "masses_of_one_band_and_valley_in_HSE06": {"electron": {"density_of_states": 0.38, "harmonic_mean": 0.38}, "hole": {"density_of_states": 2.1, "harmonic_mean": 0.9}}}, "notes_on_the_results": {"notes_with_values_in_HSE06_unless_they_name_another_method": ["This Zn_Al–H_i(-1) lies 0.10 eV above the lowest that was found at that charge, and so is metastable. The level between the two charges' lowest states is at 6.80 eV from the valence band's edge.", "Zn_Al–H_i(-1) is never the lowest charge (a negative U), by at least 0.78 eV: 0 and -2 are equal at 6.03 eV from the valence band's edge.", "In HSE06, DD-r²SCAN, HISS and r²SCAN the level stops moving along the line before it reaches the valence band. An excited state, which an extended curve may follow, or other motions could still take it there, so this doesn't show that holes are captured slowly.", "In HSE06, DD-r²SCAN, HISS and r²SCAN an atom moves by over 0.6 Å, so one straight vibration describes the change only roughly.", "In DD-r²SCAN the carrier changes its orbital on the defect between the minima. The curves keep to one orbital, so barriers beyond that change are less sure."]}, "run_times": ["HSE06 relaxation and search for lower electronic states in our DFT code, 4 runs (191 atoms): 25 to 48 s each on one H100.", "HSE06 in our DFT code: both charges' relaxations, the points of both curves, and the searches for lower electronic states (191 atoms): 185 s on one H100.", "HSE06 relaxation of the perfect supercell, and band edges in the primitive cell, in our DFT code (190 atoms): 22 s on one H200.", "HSE06 electron–phonon couplings with the band edges in our DFT code (191 atoms): 80 s on one H100.", "DD-r²SCAN in our DFT code: both charges' relaxations, the points of both curves, and the searches for lower electronic states (191 atoms): 223 s on one H100.", "DD-r²SCAN relaxation of the perfect supercell, and band edges in the primitive cell, in our DFT code (190 atoms): 14 s on one H200.", "HISS in our DFT code: both charges' relaxations, the points of both curves, and the searches for lower electronic states (191 atoms): 260 s on one H100.", "HISS relaxation of the perfect supercell, and band edges in the primitive cell, in our DFT code (190 atoms): 28 s on one H200.", "r²SCAN in our DFT code: both charges' relaxations, the points of both curves, and the searches for lower electronic states (191 atoms): 862 s on 32 vCPUs (AMD EPYC 9755).", "r²SCAN relaxation of the perfect supercell, and band edges in the primitive cell, in our DFT code (190 atoms): 12 s on 32 vCPUs (AMD EPYC)."]}